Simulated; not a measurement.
{"formula": "Cu3Sn(PO4)4", "space_group": "Pm", "property": "electric field gradients and quadrupole couplings", "method": {"name": "r²SCAN", "program": "dft", "known_error": "In our tests on 74 crystals, none a known magnet or with a U, 83 quadrupole couplings lay typically 10% from the measured ones, but small ones can be far off, and in four salts with nearly degenerate d orbitals Fe's Mössbauer splittings were mostly 1.6 to 3 times too large."}, "notes": ["The gradients are for atoms at rest. Vzz is the tensor's principal value of largest size. A coupling is the size of eQVzz/h, for the isotope's tabulated quadrupole moment Q (Stone, IAEA, INDC(NDS)-0833, 2021). A site's number counts its element's sites in the structure's order.", "Spin–orbit coupling is left out, which can move the gradients at and beside Sn. In our tests it moved some heavy elements' by next to nothing, and Bi's in Bi₂Se₃ by over half.", "The gradients are those of the magnetic state, whose order, uneven filling of the orbitals or slight distortion can give a site a gradient or an asymmetry that the structure's symmetry forbids. Where it makes a site's atoms differ, the largest is given. An NQR line leaves out the hyperfine field of that order, which would split it.", "The remaining notes are on the crystal's structure and ground state.", "r²SCAN can choose the wrong magnetic order, or give one to a crystal that really has none."], "caution": "Some of these results are doubtful; see the notes after them.", "structure": {"cell": {"a": 5.027, "b": 5.987, "c": 9.917, "beta": 92.35}, "sites": [["Cu", "1a", 0, 0, 0], ["Cu", "1a", 0.243, 0, 0.4977], ["Cu", "1b", 0.5023, 0.5, 0.8861], ["Sn", "1b", 0.8362, 0.5, 0.403], ["P", "1a", 0.4342, 0, 0.8051], ["P", "1a", 0.8019, 0, 0.2883], ["P", "1b", 0.2995, 0.5, 0.59], ["P", "1b", 0.961, 0.5, 0.0789], ["O", "1a", 0.0993, 0, 0.3221], ["O", "1a", 0.1347, 0, 0.8309], ["O", "1a", 0.4632, 0, 0.6527], ["O", "1a", 0.76, 0, 0.1345], ["O", "1b", 0.031, 0.5, 0.2321], ["O", "1b", 0.2631, 0.5, 0.7407], ["O", "1b", 0.5934, 0.5, 0.5608], ["O", "1b", 0.6564, 0.5, 0.0583], ["O", "2c", 0.0946, 0.299, 0.0132], ["O", "2c", 0.1354, 0.3084, 0.5175], ["O", "2c", 0.5842, 0.2, 0.8712], ["O", "2c", 0.6602, 0.2052, 0.3507]], "relaxed_in": "r²SCAN", "starting_structure": "a calculated one from the Materials Project"}, "values": {"sites": {"Cu1": {"Vzz_1e21_V_per_m2": -19.7, "asymmetry": 0.25, "Vzz_axis": "at 80° to its shortest bond (to O)", "isotope": "63Cu", "quadrupole_coupling_size_MHz": 105, "highest_NQR_line_MHz": 52.8}, "Cu2": {"Vzz_1e21_V_per_m2": -11.1, "asymmetry": 0.48, "Vzz_axis": "at 83° to its shortest bond (to O)", "isotope": "63Cu", "quadrupole_coupling_size_MHz": 59.3, "highest_NQR_line_MHz": 30.8}, "Cu3": {"Vzz_1e21_V_per_m2": -19.1, "asymmetry": 0.16, "Vzz_axis": "at 83° to its shortest bond (to O)", "isotope": "63Cu", "quadrupole_coupling_size_MHz": 101, "highest_NQR_line_MHz": 51.0}, "Sn": {"Vzz_1e21_V_per_m2": 12.9, "asymmetry": 0.04}, "P1": {"Vzz_1e21_V_per_m2": -0.59, "asymmetry": 0.18}, "P2": {"Vzz_1e21_V_per_m2": -1.28, "asymmetry": 0.58}, "P3": {"Vzz_1e21_V_per_m2": 2.57, "asymmetry": 0.75}, "P4": {"Vzz_1e21_V_per_m2": 1.17, "asymmetry": 0.71}, "O1": {"Vzz_1e21_V_per_m2": 8.82, "asymmetry": 0.89, "isotope": "17O", "quadrupole_coupling_size_MHz": 5.46, "highest_NQR_line_MHz": 1.47}, "O2": {"Vzz_1e21_V_per_m2": -11.9, "asymmetry": 0.86, "isotope": "17O", "quadrupole_coupling_size_MHz": 7.36, "highest_NQR_line_MHz": 1.99}, "O3": {"Vzz_1e21_V_per_m2": 9.67, "asymmetry": 0.8, "isotope": "17O", "quadrupole_coupling_size_MHz": 5.98, "highest_NQR_line_MHz": 1.64}, "O4": {"Vzz_1e21_V_per_m2": 11.6, "asymmetry": 0.83, "isotope": "17O", "quadrupole_coupling_size_MHz": 7.19, "highest_NQR_line_MHz": 1.95}, "O5": {"Vzz_1e21_V_per_m2": 11.8, "asymmetry": 0.55, "isotope": "17O", "quadrupole_coupling_size_MHz": 7.32, "highest_NQR_line_MHz": 2.08}, "O6": {"Vzz_1e21_V_per_m2": 11.2, "asymmetry": 0.65, "isotope": "17O", "quadrupole_coupling_size_MHz": 6.95, "highest_NQR_line_MHz": 1.95}, "O7": {"Vzz_1e21_V_per_m2": 11.8, "asymmetry": 0.28, "isotope": "17O", "quadrupole_coupling_size_MHz": 7.32, "highest_NQR_line_MHz": 2.16}, "O8": {"Vzz_1e21_V_per_m2": -11.9, "asymmetry": 0.81, "isotope": "17O", "quadrupole_coupling_size_MHz": 7.38, "highest_NQR_line_MHz": 2.02}, "O9": {"Vzz_1e21_V_per_m2": 11.5, "asymmetry": 0.79, "isotope": "17O", "quadrupole_coupling_size_MHz": 7.09, "highest_NQR_line_MHz": 1.94}, "O10": {"Vzz_1e21_V_per_m2": -9.42, "asymmetry": 0.71, "isotope": "17O", "quadrupole_coupling_size_MHz": 5.83, "highest_NQR_line_MHz": 1.62}, "O11": {"Vzz_1e21_V_per_m2": 12.0, "asymmetry": 0.78, "isotope": "17O", "quadrupole_coupling_size_MHz": 7.45, "highest_NQR_line_MHz": 2.04}, "O12": {"Vzz_1e21_V_per_m2": 11.3, "asymmetry": 0.48, "isotope": "17O", "quadrupole_coupling_size_MHz": 7.0, "highest_NQR_line_MHz": 2.02}}}, "ground_state": {"method": "r²SCAN", "program": "dft", "energy_above_hull_meV_per_atom": 80, "magnetic_order": "antiferromagnetic"}, "notes_on_the_results": {"notes": ["By Löwdin's projections, Cu1's d orbitals hold 9.11 electrons, and dxy + dx²−y² − (dxz + dyz)/2 − dz² is −0.75, with z along the axis of Vzz; Cu2's d orbitals hold 9.24 electrons, and dxy + dx²−y² − (dxz + dyz)/2 − dz² is −0.63, with z along the axis of Vzz; Cu3's d orbitals hold 9.12 electrons, and dxy + dx²−y² − (dxz + dyz)/2 − dz² is −0.75, with z along the axis of Vzz. These counts move charge from anions to cations, so they compare only between sites with like neighbours, and to about 0.03 electron. A positive imbalance makes Vzz more positive, but uneven p orbitals, which aren't counted, often outweigh it.", "Where the asymmetry is near 1, Vzz's sign and axis say little.", "The remaining notes are on the crystal's structure and ground state.", "Without a U, the gap in r²SCAN of a compound with moments on an open d shell can be several times too narrow."]}, "run_times": {"this_property": ["r²SCAN single point with electric field gradients (48 atoms, 64 k-points, spin-polarised): 3.0 min on 16 vCPUs (AMD EPYC).", "r²SCAN single point (48 atoms, 64 k-points, spin-polarised): 4.0 min on 16 vCPUs (AMD EPYC).", "Together these used 1.9 vCPU-hours."]}}